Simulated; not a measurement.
{"formula": "RhAl6Si2", "space_group": "P-62m", "property": "relaxed structure and formation energy", "method": {"name": "r²SCAN", "program": "dft", "known_error": "On alloys and other crystals with few anions or none in our tests, it missed measured formation enthalpies by 0.05 eV per atom and volumes by 1.5% on average. Its competing phases and elements may have used any of our builds. Put on one zero, their energies agreed within 0.13 meV per atom in nine of ten, but about one magnetic run in fifty ended in another state."}, "notes": ["A learned potential took the relaxation's first steps, and DFT finished it. No distortion of lower symmetry was looked for, except any that an order of spins or orbitals brings, so the crystal may be unstable against one.", "The hull is built from a list of measured and predicted phases of these elements, in the same method. Most of those were relaxed by a learned potential and then loosely by DFT, which in a few left the potential's cell as it was.", "In our tests the cohesive energies of 22 transition metals missed by 0.4 eV per atom on average, and a compound carries its elements' errors in proportion.", "The states at the Fermi level are averaged over about 0.1 eV.", "A label such as Al1 counts that element's sites, in the structure's order.", "The formation energy is relative to fcc Rh, fcc Al and diamond Si.", "Our list of phases has no other structure of this formula, so none was compared."], "values": {"formation_energy_eV_per_atom": -0.246, "energy_above_hull_meV_per_atom": 70, "cohesive_energy_eV_per_atom": 4.28, "band_gap_eV": 0.0, "states_at_fermi_level_per_eV_per_atom": 0.17, "unenhanced_sommerfeld_coefficient_mJ_per_K2_per_mol_of_atoms": 0.4, "density_g_per_cm3": 3.75, "volume_Å3_per_atom": 15.78, "magnetic_order": "none", "dimensions_of_bonding": 3, "is_polar": false, "nearest_neighbours_Å": {"Al–Si": 2.51, "Rh–Al": 2.52}, "neighbours": {"Rh": "9 Al (6 at 2.52 and 3 at 2.56 Å) [tricapped trigonal prism]", "Al1": "1 Rh at 2.56 Å, 4 Si at 2.78 Å and 6 Al (4 at 2.92 and 2 at 3.02 Å)", "Al2": "2 Si at 2.51 Å, 2 Rh at 2.52 Å and 8 Al (4 at 2.92, 2 at 2.96 and 2 at 3.02 Å)", "Si": "9 Al (3 at 2.51 and 6 at 2.78 Å)"}, "shortest_distances_of_other_pairs_Å": {"Rh–Rh": 3.71, "Si–Si": 3.71}, "lowest_mixture_of_other_formulas": [{"formula": "Rh2Al9", "space_group": "P2_1/c", "share_of_atoms": 0.611, "formation_energy_eV_per_atom": -0.517, "structure_is_from": "the Materials Project"}, {"formula": "Si", "share_of_atoms": 0.222}, {"formula": "Al", "share_of_atoms": 0.167}], "energy_above_that_mixture_meV_per_atom": 70}, "structure": {"cell": {"a": 6.65, "c": 3.709}, "sites": [["Rh", "1a", 0, 0, 0], ["Al", "3f", 0.3852, 0, 0], ["Al", "3g", 0.7433, 0, 0.5], ["Si", "2d", "1/3", "2/3", 0.5]], "relaxed_in": "r²SCAN", "before_relaxation": {"source": "a calculated one from the Alexandria database", "space_group": "P-62m", "cell": {"a": 6.689, "c": 3.736}, "sites": [["Rh", "1a", 0, 0, 0], ["Al", "3f", 0.3873, 0, 0], ["Al", "3g", 0.743, 0, 0.5], ["Si", "2d", "1/3", "2/3", 0.5]]}}, "notes_on_the_results": {"notes": ["No moments survive from a start with parallel spins."]}, "run_times": {"relaxation_and_ground_state": ["The learned potential PET-MAD, first guess at the structure, which DFT may not use (9 atoms): 13 s on 4 vCPUs (AMD EPYC).", "r²SCAN single point, 4 runs (9 atoms): from 6 s (270 k-points, light settings) to 11 s (832 k-points) on 4 vCPUs (AMD EPYC), summing to 36 s.", "r²SCAN relaxation (9 atoms, 360 k-points, 6 steps): 13 s on 4 vCPUs (AMD EPYC).", "r²SCAN relaxation (9 atoms, 832 k-points, 4 steps): 8 s on 16 vCPUs (AMD EPYC).", "r²SCAN single point with band energies (9 atoms, 396 k-points, bands at 148 k-points): 15 s on 4 vCPUs (AMD EPYC).", "Together these used 7.3 vCPU-minutes."]}}